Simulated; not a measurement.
{"material": "amorphous Si₅₀B₂₁La₁₇Sr₁₂ oxide", "nominal_atomic_percent": {"B": 7.81, "La": 6.32, "O": 62.83, "Si": 18.59, "Sr": 4.46}, "how_its_cells_were_made": "The learned potential PET-MAD-S 1.6 cooled 6 melts of about 100 atoms (starting temperature 3700 to 4400 K) at 100 to 120 K/ps, with its pressure corrected to DFT's, to 45% of their starting temperature, and then to 300 K in a few ps. VASP, in r²SCAN+rVV10 without spin, then relaxed each glass's atoms and volume at 0 K. Springs kept the hot anions from pairing. So fast a quench leaves more disorder than a real glass has, and the composition may really crystallise or unmix.", "cell": "Number 3 of 6. One cell's values scatter about the glass's.", "atoms_in_the_cell": {"B": 7, "La": 7, "O": 61, "Si": 18, "Sr": 4}, "structure": {"method": "A learned potential's quench, last relaxed in r²SCAN+rVV10 by our DFT code.", "cubic_cell_side_angstrom": 10.999, "positions_angstrom": {"B": [[8.39, 6.54, 9.38], [8.27, 8.57, 4.85], [6.31, 6.75, 8.37], [6.87, 0.57, 8.44], [4.21, 9.96, 5.46], [10.35, 1.83, 3.27], [5.11, 0.48, 10.11]], "La": [[10.12, 8.49, 8.05], [10.46, 4.15, 8.61], [3.8, 2.61, 7.5], [8.93, 5.87, 5.91], [8.08, 10.99, 2.0], [6.95, 3.73, 10.62], [8.18, 7.37, 1.52]], "O": [[1.27, 4.68, 3.95], [8.26, 0.5, 8.36], [4.2, 1.54, 10.1], [3.11, 9.56, 6.14], [4.78, 6.56, 4.98], [9.22, 8.57, 5.83], [6.0, 6.13, 9.55], [6.05, 3.37, 8.33], [10.85, 6.92, 4.43], [3.18, 0.82, 1.49], [6.7, 9.2, 0.91], [7.5, 3.39, 3.61], [6.01, 7.29, 2.85], [1.31, 8.54, 7.75], [6.78, 2.09, 1.48], [1.56, 1.15, 10.55], [0.5, 10.46, 6.19], [9.95, 0.56, 3.42], [5.35, 7.02, 7.45], [2.02, 3.45, 8.9], [2.83, 3.29, 0.42], [0.95, 5.03, 10.64], [6.01, 0.54, 7.43], [0.32, 2.29, 4.14], [4.68, 10.27, 10.5], [2.48, 6.33, 1.4], [4.59, 0.3, 5.55], [7.16, 7.73, 5.18], [2.07, 0.05, 8.2], [10.05, 9.1, 1.4], [8.44, 8.94, 3.55], [8.43, 3.47, 6.91], [8.93, 2.69, 9.77], [6.03, 2.48, 5.9], [3.94, 4.74, 6.78], [10.93, 3.88, 6.22], [10.65, 1.08, 8.77], [7.67, 0.16, 5.5], [6.51, 5.03, 6.26], [8.55, 5.23, 9.63], [6.12, 1.08, 3.78], [9.61, 4.84, 3.73], [2.32, 10.41, 3.51], [1.65, 9.64, 1.09], [9.1, 0.32, 10.97], [3.48, 5.44, 9.88], [0.58, 7.57, 10.88], [0.25, 9.92, 9.97], [5.0, 9.15, 4.7], [7.65, 6.95, 8.17], [4.84, 3.25, 3.04], [8.8, 7.57, 10.16], [8.24, 4.83, 1.48], [10.17, 6.26, 7.7], [4.59, 7.73, 10.94], [10.93, 6.02, 1.9], [2.33, 2.81, 5.64], [4.19, 9.43, 1.88], [5.34, 5.22, 0.75], [6.39, 0.74, 9.74], [9.72, 2.66, 2.33]], "Si": [[4.74, 6.16, 10.62], [0.95, 0.28, 9.36], [1.07, 6.28, 0.74], [2.81, 10.24, 2.02], [2.37, 4.32, 10.2], [8.73, 3.92, 2.68], [5.13, 9.1, 0.59], [6.24, 2.5, 2.97], [0.04, 5.68, 3.49], [5.03, 5.8, 6.4], [6.82, 3.52, 6.92], [5.74, 7.75, 4.34], [1.76, 9.87, 7.0], [2.94, 1.7, 0.16], [6.24, 0.83, 5.57], [0.3, 9.08, 0.4], [9.17, 1.12, 9.62], [0.98, 3.49, 5.09]], "Sr": [[9.67, 1.17, 6.13], [4.12, 5.47, 2.81], [0.04, 9.34, 4.0], [3.33, 1.6, 3.87]]}}, "density": {"method": "The volume that VASP's r²SCAN+rVV10 gave after the learned potential's quench.", "known_error": "It was 4% from the measured density (root mean square) in 45 oxide glasses and dense films.", "g_per_cm3": 3.59}, "thermal_conductivity": {"method": "Calculated by the harmonic theory of Allen and Feldman, in r²SCAN+rVV10 without spin, by our plane-wave PAW DFT code. That relaxed the cell's atoms again at its volume, to 0.003 eV/Å, and found its force constants by perturbation theory, at 500 eV and Γ. They were interpolated to 4×4×4 wavevectors, with the long-ranged forces of the Born charges. A mode's diffusivity sums its couplings to the others by the heat flux, and we gave that sum's delta function a Gaussian's standard deviation of 1.4 meV, which is four spacings of the lower half of the modes. The modes have Bose–Einstein statistics, and the structure is frozen at every temperature. Anharmonicity, the long free paths of sound waves, any electrons' heat and a film's interfaces are left out.", "known_error": "It usually reads low, and it failed its check on films. For about 55 bulk oxide glasses at room temperature, it gave a median 0.8 of the measured value, and 0.65 to 1.1 for eight in ten. About a quarter of those were measured as diffusivities, which we multiplied by our own heat capacities. For 19 oxide and nitride films the median was 0.8 too, but that range was 0.5 to 1.6, and it predicted the changes between one laboratory's films no better than assuming none. In–Zn and In–Ga–Zn oxides read 0.45 to 0.75, and no oxide of Hf or Zr could be checked. Other temperatures are nearly unchecked, and the cold values can be much lower still, as Si₃N₄'s was at 100 K.", "cautions": ["Some of these results are doubtful; see the notes after them."], "at_300_k_w_per_m_k": 0.637, "along_x_y_and_z_at_300_k_w_per_m_k": [0.632, 0.714, 0.564], "by_temperature_w_per_m_k": {"100 K": 0.368, "150 K": 0.475, "200 K": 0.547, "250 K": 0.599, "300 K": 0.637, "400 K": 0.689, "500 K": 0.722, "600 K": 0.743}, "notes_on_the_results": {"cautions": ["In this cell, some interpolated modes away from Γ are imaginary, and are left out."]}}, "dielectric_response": {"method": "Perturbation theory in r²SCAN+rVV10 by our DFT code, on a shifted 2×2×2 mesh, with the ions' part from the harmonic modes at Γ. One soft mode can dominate that part in a cell.", "known_error": "These weren't themselves checked against measurements. In 356 oxide cells both constants were a median 2% above those of a method in VASP, whose static constant erred by about 25% against measured oxides. That one was 1.6 to 1.8 times too high for five of nine films with much La or Zr, and only 0.4 to 0.6 of the four highest measured constants, those of Nb₂O₅, SrTa₂O₆, LaLuO₃ and a bismuth borate.", "electronic_dielectric_constant": 2.78, "static_dielectric_constant": 9.42, "mean_born_charges_e": {"B": 2.24, "La": 3.92, "O": -1.83, "Si": 3.25, "Sr": 2.46}}, "run_times": ["r²SCAN+rVV10 relaxation, perturbation theory with a field and Allen–Feldman sums in our DFT code (97 atoms): 464 s on 16 vCPUs (AMD EPYC)."]}